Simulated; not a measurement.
{"formula": "Ti3Ir2Au", "space_group": "P4/mmm", "property": "magnetic moments under pressure", "method": {"name": "r²SCAN, from cells of slightly less and more volume with the shape and atoms relaxed, at 0 K", "program": "dft", "known_error": "In our tests of r²SCAN on three strongly magnetic metals, the net moment's fall with pressure was within 12% of the measured one in two of them, but three times too small in YFe₂, and in 29 crystals whose d ln m/d ln V was 1 or more, another meta-GGA found no magnetic order in half, and typically differed by a factor of two in the rest."}, "notes": ["The values leave out spin–orbit coupling.", "The remaining notes are on the crystal's structure and ground state.", "r²SCAN can give a metal moments that are too large, or that the real one lacks, and can choose the wrong order."], "structure": {"cell": {"a": 2.935, "c": 10.865}, "sites": [["Ti", "1a", 0, 0, 0], ["Ti", "2g", 0, 0, 0.316], ["Ir", "2h", 0.5, 0.5, 0.1515], ["Au", "1d", 0.5, 0.5, 0.5]], "relaxed_in": "r²SCAN", "starting_structure": "a calculated one from the Alexandria database"}, "values": {"log_moment_slope_with_log_volume": 1.61, "hydrostatic_bulk_modulus_GPa": 196}, "ground_state": {"method": "r²SCAN", "program": "dft", "energy_above_hull_meV_per_atom": 24, "magnetic_order": "ferromagnetic"}, "notes_on_the_results": {"notes": ["With 2% less and more volume (steps of 0.02 in ln V), and the shape and atoms relaxed, in the same magnetic order, the pressure changes by +4.10 and −3.72 GPa, which is a bulk modulus of 196 GPa. Each 1% of volume changes a by 0.33% and c by 0.33%.", "The integral of the spin density's size, which is 0.32 μB per atom, changes by −3.24% when squeezed and by +3.19% when stretched, so d ln m/d ln V is 1.61. The net moment changes by −0.074 and +0.068 μB per formula unit."]}, "run_times": {"this_property": ["r²SCAN relaxation in a fixed cell, 7 runs (6 atoms, 972 k-points, spin-polarised): from 12 s (4 steps) to 19 s (3 steps) on 16 vCPUs (AMD EPYC), summing to 1.8 min."]}}